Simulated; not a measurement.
{"formula": "Y3Au3Sb4", "space_group": "I-43d", "property": "point defect", "of": {"defect": "Ba on Au's site"}, "method": {"name": "r²SCAN supercell at one k-point, searched from several starting structures in PBEsol, corrected for its size, and set against HSE06's band edges", "program": "VASP 6.6.1, with our DFT code for the band edges and the permittivity, and pydefect 0.10.1 for the correction"}, "notes": ["Only the nearest neighbours are listed, so longer bonds may be left out."], "caution": "Some of these results are doubtful; see the notes after them.", "structure": {"cell": {"a": 9.908}, "sites": [["Y", "12a", 0.375, 0, 0.25], ["Au", "12b", 0.875, 0, 0.25], ["Sb", "16c", 0.0867, 0.0867, 0.0867]], "relaxed_in": "r²SCAN", "starting_structure": "a measured one from the Crystallography Open Database"}, "values": {"host_band_gap_eV": 0.97, "stable_charges": [1, 0], "further_charges_may_be_stable": true, "transition_levels": [{"charges": "+1/0", "above_valence_band_eV": 0.96, "below_conduction_band_eV": 0.01, "kind": "shallow donor"}], "formation_energy_with_fermi_level_at_valence_band_top_eV": {"+1": 5.82, "0": 6.78, "-1": 7.9}, "formation_energy_with_fermi_level_in_mid_gap_eV": 6.3, "growth_for_these_energies": {"favours_the_defect": "most", "chemical_potentials_from_elements_at_0_K_eV": {"Ba": -2.69, "Au": -0.19}, "in_equilibrium_with": ["solid YAu₃ from the Materials Project", "solid YSb from the Materials Project", "solid BaAuSb from the Materials Project"]}}, "ground_state": {"method": "r²SCAN", "program": "our DFT code", "energy_above_hull_meV_per_atom": 0, "magnetic_order": "none"}, "notes_on_the_results": {"notes": ["Charges from +1 to −1 were calculated, in a supercell of 60 atoms whose images lie 9.9 Å apart. There, at one mean-value k-point, away from Γ, VASP relaxed 14 defect structures with PBEsol, and then, with r²SCAN, the best at each charge that the defect held. A relaxation stops, often at its first step in the second functional, once it is predicted to gain under 4 meV more in the first or 8 meV in the second, and that gain is counted. One that runs out of steps may have up to 50 meV left. The size correction (after Kumagai and Oba) uses a static permittivity of 31.", "Aligned by the mean electrostatic potential, HSE06's valence-band top lies 0.16 eV below r²SCAN's, and its conduction-band bottom 0.02 eV above r²SCAN's, whose gap is 0.79 eV with the supercell's settings. These values leave out spin–orbit coupling, which narrows the ground state's gap by 0.07 eV. Unless it is said below, a deep level stays put while those edges move, so its depth changes by that edge's shift.", "The level (+1/0) is shallow: no deeper state of its electron was found by a search that began in PBEsol, and a hydrogen-like model with a calculated band mass of 0.33 free-electron masses binds it by under 0.01 eV. No negative state was found to be stable in the gap (though the crossing (+1/−1) lies only 0.07 eV inside the conduction band).", "At a charge of +1, it has 2 Y at 2.97 to 3.57 Å and 4 Sb at 3.08 to 3.55 Å, where Au had 4 Sb at 2.78 Å and 4 Y at 3.03 Å (of which 2 Y are now 3.68 to 4.03 Å away and 1 Sb is now 3.69 Å away), and lies 1.3 Å off the site, and one Y atom has moved 1.3 Å away from the defect's site.", "At a charge of −1 it or the atoms near it can rearrange, but the best such structure that was found misses being stable by 0.15 eV where it comes nearest: it has 2 Y at 2.91 to 3.52 Å and 4 Sb at 3.11 to 3.53 Å, where Au had 4 Sb at 2.78 Å and 4 Y at 3.03 Å (of which 2 Y are now 3.63 to 3.88 Å away and 1 Sb is now 3.63 Å away), and lies 1.2 Å off the site, and one Y atom has moved 1.1 Å away from the defect's site.", "At a charge of −1 the extra electrons spread widely from each of the search's usual starting structures that settled in PBEsol, whose conduction band lies too low. So four distorted starting structures were relaxed again at a k-point where that band lies 0.22 eV higher. The lowest structure that kept those electrons localised gave no such state back at the usual k-point, with its atoms held. A DX centre isn't ruled out.", "The remaining notes are on the crystal's structure and ground state.", "Without spin–orbit coupling, a narrow gap in r²SCAN of a compound of Sb, Te, Hg or Tl can be too wide as well as too narrow."], "on_the_method": {"known_error": "Twenty donors' levels were 0.15 eV from measured ones on average, but the seven deeper than 0.1 eV were 0.4 off and the worst 1.4; formation energies were 0.5 eV off for Schottky and Frenkel pairs, nearly all in halides, and a like calculation of neutral oxygen vacancies was 0.8 eV off."}}, "run_times": {"this_property": ["Our DFT code, r²SCAN single point (20 atoms, 3×3×3 k-mesh): 10 s on 4 vCPUs (AMD EPYC).", "Our DFT code, HSE06 single point with band energies (20 atoms, 32 k-points, bands at 1 k-point): 2.7 min on 16 vCPUs (AMD EPYC).", "Our DFT code, r²SCAN single point with band energies (20 atoms, 32 k-points, bands at 4 k-points): 15 s on 4 vCPUs (AMD EPYC).", "Our DFT code, r²SCAN DFPT Γ-point phonons, permittivity and Born charges with their ground state (20 atoms, 4×4×4 k-mesh, further k-points of its own for the field's response): 4.9 min on 16 vCPUs (AMD EPYC).", "pydefect, finite-size charge corrections, 14 runs: 2 to 3 s each on 4 vCPUs, summing to 37 s.", "Its runs, timed or not, include those on the perfect crystal, and any on an element, but not those behind its hull of competing phases."]}}